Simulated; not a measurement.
{"formula": "LiInMo3O8", "space_group": "P3m1", "property": "point defect", "of": {"defect": "Nb on Mo's site"}, "method": {"name": "r²SCAN supercell at one k-point, searched from several starting structures in PBEsol, relaxed in VASP, given its energies by single points in our DFT code, corrected for its size, and set against HSE06's band edges", "program": "VASP 6.6.1 for the supercells' structures, with our DFT code for their energies, our DFT code for the band edges and the permittivity, and pydefect 0.10.1 for the correction", "known_error": "Twenty-four acceptors' levels were 0.26 eV from measured ones on average, and mostly too deep; formation energies were 0.5 eV off for Schottky and Frenkel pairs, nearly all in halides, and a like calculation of neutral oxygen vacancies was 0.8 eV off. All those tests but the oxygen vacancies' had VASP's energies for the supercells, and not our DFT code's. The cells weren't relaxed again in our DFT code, which would usually change the energies only slightly. A capture's relaxation and emission peak are more sensitive to that."}, "notes": ["Charges from +1 to −1 were calculated, in a supercell of 78 atoms whose images lie 9.9 Å apart. There, at one mean-value k-point, away from Γ, VASP relaxed twelve defect structures with PBEsol, and then, with r²SCAN, the best at each charge that the defect held. A relaxation stops, often at its first step in the second functional, once it is predicted to gain under 4 meV more in the first or 8 meV in the second, and that gain is counted. One that runs out of steps may have up to 50 meV left. The size correction (after Kumagai and Oba) uses a static permittivity of 8.5 to 16.1 by axis.", "Where Nb has a partly filled d or f shell, its levels are less sure, since r²SCAN misplaces such a shell.", "Each charge's spin was chosen at a k-point that splits degenerate levels, and in PBEsol unless another came close there, so a higher one may be the true one. Only the nearest neighbours are listed, so longer bonds may be left out. In such a compound of Mo, HSE06's gap may be too wide as well as too narrow, and the levels' depths err with it. The edges' error also passes into the formation energies of charged states, and of those with a shallow or localised carrier.", "The remaining notes are on the crystal's structure and ground state.", "The gap in r²SCAN is typically 20 to 30% too narrow, by our tests."], "caution": "Some of these results are doubtful; see the notes after them.", "values": {"host_band_gap_eV": 2.68, "stable_charges": [1, 0, -1], "transition_levels": [{"charges": "+1/0", "above_valence_band_eV": 0.96, "below_conduction_band_eV": 1.72}, {"charges": "0/-1", "above_valence_band_eV": 1.62, "below_conduction_band_eV": 1.06}], "formation_energy_with_fermi_level_at_valence_band_top_eV": {"+1": 0.09, "0": 1.05, "-1": 2.67}, "formation_energy_with_fermi_level_in_mid_gap_eV": 1.05, "growth_for_these_energies": {"favours_the_defect": "most", "chemical_potentials_from_elements_at_0_K_eV": {"Nb": -2.38, "Mo": -0.09}, "in_equilibrium_with": ["solid InNbO₄ from the Materials Project", "solid LiMo₈O₁₀ from the Materials Project", "solid LiNbO₃ from the Materials Project"]}, "unpaired_electrons": {"+1": 0, "0": 1, "-1": 0}, "capture_of_a_carrier": {"charge_before": -1, "captures": "hole", "zero_phonon_line_eV": 1.62, "relaxation_energy_eV": 0.52, "mean_phonon_energy_meV": 64, "huang_rhys_factor": 8.0, "classical_barrier_to_nonradiative_capture_eV": 0.59, "emission_peak_if_radiative_eV": 1.1, "emission_width_at_300_K_eV": 0.47}}, "structure": {"cell": {"a": 5.737, "c": 5.02}, "sites": [["Li", "1a", 0, 0, 0], ["In", "1b", "1/3", "2/3", 0.0331], ["Mo", "3d", 0.813, 0.187, 0.555], ["O", "1a", 0, 0, 0.3604], ["O", "1c", "2/3", "1/3", 0.8352], ["O", "3d", 0.1587, 0.8413, 0.7795], ["O", "3d", 0.5007, 0.4993, 0.3174]], "relaxed_in": "r²SCAN", "starting_structure": "a calculated one from the Materials Project"}, "ground_state": {"method": "r²SCAN", "program": "our DFT code", "energy_above_hull_meV_per_atom": 0, "magnetic_order": "none"}, "notes_on_the_results": {"notes": ["Aligned by the mean electrostatic potential, HSE06's valence-band top lies 0.56 eV below r²SCAN's, and its conduction-band bottom 0.39 eV above r²SCAN's, whose gap is 1.73 eV with the supercell's settings. Unless it is said below, a deep level stays put while those edges move, so its depth changes by that edge's shift.", "The formation energies and levels are from single points in our DFT code with r²SCAN, at the same k-point, on the structures that VASP relaxed: the perfect cell's and the defect's at charges of +1, 0 and −1. The elements' energies are our DFT code's too, as the chemical potentials are. The structures, the spins, the orbitals that decide which states count and the relaxation that follows a capture are VASP's. So are r²SCAN's own gap and band edges above, and the energy by which the perfect crystal traps a carrier, which therefore compares only roughly with the energies here.", "At a charge of +1, it has 6 O at 2.00 to 2.11 Å, where Mo had 6 O at 1.96 to 2.10 Å. At a charge of 0, with one unpaired electron and 81% of the atoms' spin on two Mo and one Nb, it has 6 O at 2.02 to 2.10 Å, where Mo had 6 O at 1.96 to 2.10 Å. At a charge of −1, it has 6 O at 2.02 to 2.15 Å, where Mo had 6 O at 1.96 to 2.10 Å.", "At a charge of −1 the defect can capture a hole from the valence-band top, which frees 1.62 eV. The atoms then move, by 1.2 amu^½ Å in mass-weighted distance, and give 0.52 eV to phonons, so the emission peaks at 1.10 eV. Of that relaxation, 0.19 eV is the correction for the cell's size, mostly for the ions' polarisation beyond it. The motion and its forces are only those within the cell. By the forces that set off that motion, the phonons' mean energy is 64 meV, and so the Huang–Rhys factor is 8.0. That makes the band 0.43 eV wide at half its height in the cold, and 0.47 eV at 300 K. The two states' parabolas cross 0.59 eV up, which is the classical barrier to capture without light. Any error in HSE06's gap passes into these energies. Stiff modes rule the phonons' mean energy, so the Huang–Rhys factor is a lower bound. This isn't the light of a transition within Nb's own d or f shells, which wasn't calculated. The hole is taken from its band's edge, though by this method it first traps itself in this crystal, by 0.43 eV, which would lower the zero-phonon line by as much. In our tests in GaN, this method's emission peaks were 0.15 to 0.9 eV too low.", "O₂ is taken as no richer than at 1000 K and 1 bar, and all else is at 0 K. With the Fermi level less than 0.02 eV below the conduction-band bottom its energy is below zero, so it would form until it had pushed the Fermi level back."]}, "run_times": {"this_property": ["Our DFT code, r²SCAN single point (13 atoms, 80 k-points): 7 s on 4 vCPUs (Intel Xeon).", "Our DFT code, HSE06 single point with band energies (13 atoms, 80 k-points, bands at 2 k-points): 38 s on 16 vCPUs (Intel Xeon).", "Our DFT code, r²SCAN single point with band energies (13 atoms, 150 k-points, bands at 4 k-points): 11 s on 4 vCPUs (Intel Xeon).", "Our DFT code, r²SCAN DFPT Γ-point phonons, permittivity and Born charges with their ground state (13 atoms, 150 k-points, further k-points of its own for the field's response): 49 s on 16 vCPUs (Intel Xeon).", "pydefect, finite-size charge corrections, 11 runs: 2 to 3 s each on 4 vCPUs (AMD EPYC), summing to 24 s.", "Our DFT code, r²SCAN single point, 4 runs (78 atoms, 1 k-point): from 30 s to 85 s (spin-polarised) on 4 vCPUs (Intel Xeon), summing to 4.0 min.", "Its runs, timed or not, include those on the perfect crystal, and any on an element, but not those behind its hull of competing phases."]}}